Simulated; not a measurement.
{"formula": "AuAlSe2", "space_group": "Ibam", "property": "point defect", "of": {"defect": "Se vacancy"}, "method": {"name": "r²SCAN+rVV10 supercell at one k-point, searched from several starting structures in PBEsol, corrected for its size, and set against HSE06's band edges", "program": "VASP 6.6.1, with our DFT code for the band edges and the permittivity, and pydefect 0.10.1 for the correction", "known_error": "Seven anion vacancies' levels were 0.6 eV from measured ones on average; formation energies were 0.5 eV off for Schottky and Frenkel pairs, nearly all in halides, and a like calculation of neutral oxygen vacancies was 0.8 eV off."}, "notes": ["Charges from +2 to −4 were calculated, in a supercell of 48 atoms whose images lie 11.3 Å apart. There, at one mean-value k-point, away from Γ, VASP relaxed 17 defect structures with PBEsol, and then, with r²SCAN+rVV10, the best at each charge that the defect held. A relaxation stops, often at its first step in the second functional, once it is predicted to gain under 4 meV more in the first or 8 meV in the second, and that gain is counted. One that runs out of steps may have up to 50 meV left. The size correction (after Kumagai and Oba) uses a static permittivity of 5.9 to 9.5 by axis.", "Only the nearest neighbours are listed, so longer bonds may be left out.", "The remaining notes are on the crystal's structure and ground state.", "The gap in r²SCAN+rVV10 is typically 20 to 30% too narrow, by our tests.", "With spin–orbit coupling a gap in r²SCAN+rVV10 is usually too narrow, so it needn't be nearer the real one than the gap without."], "caution": "Some of these results are doubtful; see the notes after them.", "structure": {"cell": {"a": 6.598, "b": 9.407, "c": 6.189}, "sites": [["Au", "4c", 0, 0, 0], ["Al", "4b", 0.5, 0, 0.25], ["Se", "8j", 0.1911, 0.3551, 0]], "relaxed_in": "r²SCAN+rVV10", "starting_structure": "a guess, made by putting other elements into another crystal's structure, and relaxing or resizing it with learned potentials"}, "values": {"stable_charges": null, "transition_levels": null, "formation_energy_with_fermi_level_at_valence_band_top_eV": null, "formation_energy_with_fermi_level_in_mid_gap_eV": null}, "ground_state": {"method": "r²SCAN+rVV10", "program": "our DFT code", "energy_above_hull_meV_per_atom": 1, "magnetic_order": "none"}, "notes_on_the_results": {"notes": ["The band edges are HSE06's, by our DFT code, 2.0 eV apart. Aligned by the mean electrostatic potential, HSE06's valence-band top lies 0.30 eV below r²SCAN+rVV10's, and its conduction-band bottom 0.14 eV above r²SCAN+rVV10's, whose gap is 1.60 eV with the supercell's settings. These values leave out spin–orbit coupling, which narrows the ground state's gap by 0.13 eV. Unless it is said below, a deep level stays put while those edges move, so its depth changes by that edge's shift.", "The defect's levels aren't settled, since at a charge of −4 the whole cell rearranged. Started from the same rearrangement, the perfect supercell gains nothing that matters in PBEsol, so the rearrangement is the defect's own, and reaches too far for this cell.", "The study goes on without counting those runs of the defect, so none of the numbers below is settled. That leaves no calculated state at a charge of −4, though one there may be stable. It may lie far lower, so any formation energy below may be far too high, and any charge beyond those that were calculated is a guess. As the Fermi level rises through the gap, the defect's charge goes from 0 to −2. (0/−2) lies 1.41 eV above the valence-band top and 0.63 eV below the conduction-band bottom. It takes more than one electron at once (negative U), and there the charge −1 lies 0.11 eV higher.", "At a charge of 0, one Au atom nearby moves 1.1 Å towards the site, and then has 2 Al at 2.47 Å and 1 Se at 2.92 Å. At a charge of −2, one Au atom nearby moves 1.5 Å towards the site, and then has 2 Al at 2.44 to 2.55 Å and 2 Au at 2.65 to 2.71 Å, while one other Au atom moves 1.0 Å towards the site.", "Formation energy, not settled: 1.84 eV with the Fermi level in mid-gap (1.84 eV at the valence-band top and 0.58 eV at the conduction-band bottom), under the conditions of growth that favour the defect most, with a chemical potential, counted from the element at 0 K, of −0.18 eV for Se, in equilibrium with elemental Au and solid AuSe from the Materials Project.", "At a charge of −2 the defect can capture a hole from the valence-band top, which frees 1.30 eV. Its luminescence isn't settled, since its levels aren't, so these numbers are only for information. The atoms then move, by 12.2 amu^½ Å in mass-weighted distance, and give 0.35 eV to phonons, so the emission peaks at 0.94 eV. Of that relaxation, 0.04 eV is the correction for the cell's size, mostly for the ions' polarisation beyond it. The motion and its forces are only those within the cell. By the forces that set off that motion, the phonons' mean energy is 18 meV, and so the Huang–Rhys factor is 20. That makes the band 0.19 eV wide at half its height in the cold, and 0.32 eV at 300 K. The two states' parabolas cross 0.63 eV up, which is the classical barrier to capture without light. Any error in HSE06's gap passes into these energies. This capture is at the level (−1/−2), 1.30 eV above the valence-band top and 0.74 eV below the conduction-band bottom. That isn't among the levels above, since the state at a charge of −1 misses being stable by 0.11 eV where it comes nearest. In that state, with one unpaired electron and 65% of the atoms' spin on two Se and three Au, one Au atom nearby moves 1.1 Å towards the site, and then has 2 Al at 2.43 to 2.53 Å and 2 Au at 2.84 to 3.01 Å, while one other Au atom moves 0.7 Å towards the site.", "At a charge of −4 at least one starting structure didn't settle, or rearranged the whole cell, and is left out.", "These further numbers aren't settled. A state at a charge of −4 isn't counted, since the whole cell rearranged. If it is counted, then by r²SCAN+rVV10's own states, at 0, −1, −2, −3 and −4, the uncounted state at a charge of −4 misses being stable by 0.32 eV.", "The remaining notes are on the crystal's structure and ground state.", "Only estimates put some other structures of this formula higher, so one may still be lower. They rest partly on a stored DFT result in our DFT code's r²SCAN+D4, shifted by a fit to the scale of our DFT code's r²SCAN+rVV10, and partly on a structure that a learned potential relaxed, and DFT didn't."]}, "run_times": {"this_property": ["Our DFT code, r²SCAN single point, 2 runs (8 atoms): 5 s (48 k-points) and 9 s (192 k-points) on 4 vCPUs (AMD EPYC).", "Our DFT code, r²SCAN single point with band energies, 5 runs (8 atoms, 48 k-points): from 5 s (bands at 7 k-points) to 16 s (bands at 76 k-points) on 4 vCPUs (AMD EPYC), summing to 38 s.", "Our DFT code, HSE06 single point with band energies (8 atoms, 48 k-points, bands at 2 k-points): 20 s on 16 vCPUs (AMD EPYC).", "Our DFT code, r²SCAN single point with band energies (8 atoms, 5×5×5 k-mesh, bands at 4 k-points): 9 s on 4 vCPUs (Intel Xeon).", "Our DFT code, r²SCAN DFPT Γ-point phonons, permittivity and Born charges with their ground state (8 atoms, 72 k-points, further k-points of its own for the field's response): 40 s on 16 vCPUs (Intel Xeon).", "pydefect, finite-size charge corrections, 20 runs: 1 to 3 s each on 4 vCPUs (AMD EPYC), summing to 39 s.", "Its runs, timed or not, include those on the perfect crystal, and any on an element, but not those behind its hull of competing phases."]}}